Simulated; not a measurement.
{"series": "Core levels after a step on α-cristobalite SiO₂(101) with 4.9 single silanols per nm²: first Si(nPr)L₃ binds at O–H and loses L as HL; and in this step H₂O replaces the grafted group's L with OH, releasing HL", "what_changes": "the ligand L", "about": "These values are gathered from the members' own records, and the series may have further members that aren't given here. A pair of members is compared in the methods that have both. The methods disagree on it if two put it in opposite orders, each by more than any stated margin, and it's otherwise too close to tell if one is within that margin. Signs are counted likewise. A percentage is null where the mean size is within the margin. Agreement between methods doesn't show that they're right.", "quantities": [{"quantity": "Si 2p3/2 binding energy from the clean face's vacuum level, in eV", "methods_and_checks": ["Plane-wave PAW DFT in VASP 6.6.1, as the difference of total energies with and without a core hole, corrected on a surface for the hole's periodic images. Each functional takes the same structure, which r²SCAN+rVV10 in our DFT code relaxed, mostly from a learned potential's proposal. Each element's binding energies are tied to one measured line, so the functionals' agreement on their size shows little, and it's their changes between members that test them. The runs have a frozen core, and on our test molecules r²SCAN's 2p shifts of Al, Si, P and S were on average 6 to 7% larger than all-electron PySCF's, by up to 0.6 eV, and some metals' were off by as large a share or more. A small shift whose initial- and final-state parts nearly cancel can be off by a larger one. A member with unlike atoms of an element gives the sort that its note names. Unless the quantity names an element, that atom can be of another element from one member to the next, as the one that binds comes first. Outside metals each face has its own zero, its vacuum level, so a change of binding energy between faces includes that of their potentials, and spectra wouldn't show it as it stands. Members can differ in their site and coverage, and their own records have the known errors."], "members": [{"member": "Cl", "note": "2p3/2 of Si in C3H8ClOSi, bonded to O, C and Cl, and to O of the surface; its sort is unchecked against measurements", "r²SCAN": 107.99, "HSE06": 108.05, "PBEsol": 107.82}, {"member": "OMe", "note": "2p3/2 of Si in C4H11O2Si, bonded to 2 O and C, and to O of the surface; its sort is unchecked against measurements", "r²SCAN": 107.78, "HSE06": 107.82, "PBEsol": 107.63}], "agreement": {"margin": 0.1, "all methods": {"on_each_member's_sign": {"agree": 2, "disagree": 0}, "on_each_pair's_order": {"agree": 1, "disagree": 0}}, "HSE06 against r²SCAN": {"on_each_member's_sign": {"agree": 2, "disagree": 0}, "on_each_pair's_order": {"agree": 1, "disagree": 0}, "mean_difference": 0.05, "mean_absolute_difference_as_percent_of_the_mean_size": 0.0, "mean_absolute_difference_in_changes_between_members_as_percent_of_their_mean_size": 9.5}, "PBEsol against r²SCAN": {"on_each_member's_sign": {"agree": 2, "disagree": 0}, "on_each_pair's_order": {"agree": 1, "disagree": 0}, "mean_difference": -0.16, "mean_absolute_difference_as_percent_of_the_mean_size": 0.1, "mean_absolute_difference_in_changes_between_members_as_percent_of_their_mean_size": 9.5}}}, {"quantity": "O 1s binding energy from the clean face's vacuum level, in eV", "methods_and_checks": ["Plane-wave PAW DFT in VASP 6.6.1, as the difference of total energies with and without a core hole, corrected on a surface for the hole's periodic images. Each functional takes the same structure, which r²SCAN+rVV10 in our DFT code relaxed, mostly from a learned potential's proposal. Each element's binding energies are tied to one measured line, so the functionals' agreement on their size shows little, and it's their changes between members that test them. The runs have a frozen core, and on our test molecules r²SCAN's 2p shifts of Al, Si, P and S were on average 6 to 7% larger than all-electron PySCF's, by up to 0.6 eV, and some metals' were off by as large a share or more. A small shift whose initial- and final-state parts nearly cancel can be off by a larger one. A member with unlike atoms of an element gives the sort that its note names. Unless the quantity names an element, that atom can be of another element from one member to the next, as the one that binds comes first. Outside metals each face has its own zero, its vacuum level, so a change of binding energy between faces includes that of their potentials, and spectra wouldn't show it as it stands. Members can differ in their site and coverage, and their own records have the known errors."], "members": [{"member": "Cl", "note": "1s of O in C3H8ClOSi, bonded to H and Si; its sort is unchecked against measurements", "r²SCAN": 538.26, "HSE06": 538.25, "PBEsol": 538.23}, {"member": "OMe", "note": "1s of O in C4H11O2Si, bonded to H and Si; its sort is unchecked against measurements", "r²SCAN": 538.33, "HSE06": 538.31, "PBEsol": 538.31}], "agreement": {"margin": 0.1, "all methods": {"on_each_member's_sign": {"agree": 2, "disagree": 0}, "on_each_pair's_order": {"agree": 0, "disagree": 0, "too_close_to_tell": 1}}, "HSE06 against r²SCAN": {"on_each_member's_sign": {"agree": 2, "disagree": 0}, "on_each_pair's_order": {"agree": 0, "disagree": 0, "too_close_to_tell": 1}, "mean_difference": -0.015, "mean_absolute_difference_as_percent_of_the_mean_size": 0.0, "mean_absolute_difference_in_changes_between_members_as_percent_of_their_mean_size": null}, "PBEsol against r²SCAN": {"on_each_member's_sign": {"agree": 2, "disagree": 0}, "on_each_pair's_order": {"agree": 0, "disagree": 0, "too_close_to_tell": 1}, "mean_difference": -0.025, "mean_absolute_difference_as_percent_of_the_mean_size": 0.0, "mean_absolute_difference_in_changes_between_members_as_percent_of_their_mean_size": null}}}, {"quantity": "C 1s binding energy from the clean face's vacuum level, in eV", "methods_and_checks": ["Plane-wave PAW DFT in VASP 6.6.1, as the difference of total energies with and without a core hole, corrected on a surface for the hole's periodic images. Each functional takes the same structure, which r²SCAN+rVV10 in our DFT code relaxed, mostly from a learned potential's proposal. Each element's binding energies are tied to one measured line, so the functionals' agreement on their size shows little, and it's their changes between members that test them. The runs have a frozen core, and on our test molecules r²SCAN's 2p shifts of Al, Si, P and S were on average 6 to 7% larger than all-electron PySCF's, by up to 0.6 eV, and some metals' were off by as large a share or more. A small shift whose initial- and final-state parts nearly cancel can be off by a larger one. A member with unlike atoms of an element gives the sort that its note names. Unless the quantity names an element, that atom can be of another element from one member to the next, as the one that binds comes first. Outside metals each face has its own zero, its vacuum level, so a change of binding energy between faces includes that of their potentials, and spectra wouldn't show it as it stands. Members can differ in their site and coverage, and their own records have the known errors."], "members": [{"member": "Cl", "note": "1s of C in C3H8ClOSi, bonded to 2 H, C and Si; its sort is unchecked against measurements", "r²SCAN": 289.94, "HSE06": 290.0, "PBEsol": 290.01}, {"member": "OMe", "note": "1s of C in C4H11O2Si, bonded to 3 H and O; its sort is unchecked against measurements", "r²SCAN": 292.08, "HSE06": 292.11, "PBEsol": 291.98}], "agreement": {"margin": 0.1, "all methods": {"on_each_member's_sign": {"agree": 2, "disagree": 0}, "on_each_pair's_order": {"agree": 1, "disagree": 0}}, "HSE06 against r²SCAN": {"on_each_member's_sign": {"agree": 2, "disagree": 0}, "on_each_pair's_order": {"agree": 1, "disagree": 0}, "mean_difference": 0.045, "mean_absolute_difference_as_percent_of_the_mean_size": 0.0, "mean_absolute_difference_in_changes_between_members_as_percent_of_their_mean_size": 1.4}, "PBEsol against r²SCAN": {"on_each_member's_sign": {"agree": 2, "disagree": 0}, "on_each_pair's_order": {"agree": 1, "disagree": 0}, "mean_difference": -0.015, "mean_absolute_difference_as_percent_of_the_mean_size": 0.0, "mean_absolute_difference_in_changes_between_members_as_percent_of_their_mean_size": 7.9}}}, {"quantity": "shift from the substrate's own line, of a surface atom that the species has changed, in eV", "methods_and_checks": ["Plane-wave PAW DFT in VASP 6.6.1, as the difference of total energies with and without a core hole, corrected on a surface for the hole's periodic images. Each functional takes the same structure, which r²SCAN+rVV10 in our DFT code relaxed, mostly from a learned potential's proposal. Each element's binding energies are tied to one measured line, so the functionals' agreement on their size shows little, and it's their changes between members that test them. The runs have a frozen core, and on our test molecules r²SCAN's 2p shifts of Al, Si, P and S were on average 6 to 7% larger than all-electron PySCF's, by up to 0.6 eV, and some metals' were off by as large a share or more. A small shift whose initial- and final-state parts nearly cancel can be off by a larger one. A member with unlike atoms of an element gives the sort that its note names. Unless the quantity names an element, that atom can be of another element from one member to the next, as the one that binds comes first. Outside metals each face has its own zero, its vacuum level, so a change of binding energy between faces includes that of their potentials, and spectra wouldn't show it as it stands. Members can differ in their site and coverage, and their own records have the known errors."], "members": [{"member": "Cl", "note": "1s of surface O bonded to Si, and to Si of the species; its sort is unchecked against measurements", "r²SCAN": -0.14, "HSE06": -0.16, "PBEsol": -0.14}, {"member": "OMe", "note": "1s of surface O bonded to Si, and to Si of the species; its sort is unchecked against measurements", "r²SCAN": -0.2, "HSE06": -0.22, "PBEsol": -0.19}], "agreement": {"margin": 0.1, "all methods": {"on_each_member's_sign": {"agree": 2, "disagree": 0}, "on_each_pair's_order": {"agree": 0, "disagree": 0, "too_close_to_tell": 1}}, "HSE06 against r²SCAN": {"on_each_member's_sign": {"agree": 2, "disagree": 0}, "on_each_pair's_order": {"agree": 0, "disagree": 0, "too_close_to_tell": 1}, "mean_difference": -0.02, "mean_absolute_difference_as_percent_of_the_mean_size": 11.8, "mean_absolute_difference_in_changes_between_members_as_percent_of_their_mean_size": null}, "PBEsol against r²SCAN": {"on_each_member's_sign": {"agree": 2, "disagree": 0}, "on_each_pair's_order": {"agree": 0, "disagree": 0, "too_close_to_tell": 1}, "mean_difference": 0.005, "mean_absolute_difference_as_percent_of_the_mean_size": 2.9, "mean_absolute_difference_in_changes_between_members_as_percent_of_their_mean_size": null}}}]}